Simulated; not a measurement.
{"fragment": "MoOF4", "formula": "MoOF4", "covered_by": "NH*, 12 in the cell, or 10.7 a nm²", "face": "Mo(110)", "about": "Part of a network of reactions for the thermal atomic layer deposition of Mo on itself. The slab was cut from the crystal at rev-vdW-DF2's lattice (a = 3.149 Å), and is 6.7 Å thick, with its lowest 50% of atoms held. In rev-vdW-DF2's tests of this slab with Cl, CO and an adatom, a finer k-mesh than the energies' moved an energy of adsorption by up to 0.03 eV (1.5%), a wider cell (where the site was the same) by 0.02 eV (0.8%), and more held layers by 0.02 eV (0.9%), where the percentages are of those energies' mean size. ", "method": "Plane-wave PAW DFT in our DFT code. rev-vdW-DF2 made the structures and vibrations, from starts that learned potentials proposed, and r²SCAN+rVV10, optB88-vdW and RPBE are single points on those structures. optB88-vdW is close kin to rev-vdW-DF2, so their agreement shows little. RPBE has no dispersion, so it binds large fragments too weakly, to the slab and to each other. A star marks what is adsorbed. Energies are electronic, with no zero-point energy unless they say so. PET-MAD ran with D3 dispersion. The slab is Mo64, with its lowest 32 atoms held, in a cell of 1.12 nm² by 25 Å, with a dipole correction. Its k-mesh is 2×2 shifted for structures and 3×3 for energies, which are extrapolated from a Gaussian smearing of 0.2 eV. Each energy had a search for lower electronic states. rev-vdW-DF2's also tested for a magnet, and the other methods have spin only where it found one. In a bond or a structure the slab's atoms are marked (s) and the layer's (l), and z is from the slab's highest atom under the layer alone. Atoms count as bonded within 1.22 times the sum of their covalent radii plus 0.1 Å, and hollows of different stacking aren't told apart. Wavenumbers are with the slab held still, so by the reduced mass the stretch of a bond to one of its atoms is too low, by up to about half where that atom is much the lighter. The layer is held still too, so the stretch of a heavy atom's bond to one of its light atoms can be several times too low. The layer's copies are spectators, and whatever the equation names is added to them. Every structure has that same count, which stay whole on the slab but are arranged anew, and its energy is taken against the layer alone, as its own search arranged it, which needn't be the lowest way. What is added can squeeze the spectators into the rest of a small cell, which can cost more than on a wide face at this coverage. Only a metal atom that is added, bare or in a complex, may bond to spectators, and not if one of its ligands is their like. Any other bond to one counts as another species, and so as another step. Whether such a layer would form, or last at a process's temperature, isn't tested here.", "the_layer_alone_in_rev-vdW-DF2": {"copies_by_their_bonds": {"N to 3 Mo": 8, "N to 4 Mo": 4}}, "known_errors": ["Against 9 binding energies of H, O and small molecules on Ru, Rh and Ir, derived from measurements, the mean absolute error was 0.33 eV (29% of the mean size) in rev-vdW-DF2, 0.49 (43%) in r²SCAN+rVV10, 0.33 (29%) in optB88-vdW and 0.29 (25%) in RPBE. In rev-vdW-DF2, all of them were too strong. RPBE's error is mostly that of NH₃ and two alkanes, which it binds too weakly or not at all. In rev-vdW-DF2, 7 differences between them of over 0.2 eV (0.61 on average) were 25% off, and 100% had the right sign. So rev-vdW-DF2 missed our pass mark (0.2 eV and 25%, with differences under 50% off and 85% right in sign). Trends between faces are barely tested. No measured case had a halogen, a precursor or a large ligand, or was on Mo or a compound.", "In all 26 whole reactions that were checked against tabulated enthalpies (of metal halides, carbonyls and RuO₄), all four methods put the way from the gaseous precursor to the film too far uphill, by a mean 1.6 to 1.9 eV a molecule (47% to 57% of the mean size). Their spread doesn't show this error, and how it's shared among the steps is unknown.", "That check is of clean faces. Among spectators only two values were checked, water's binding among O on Ru and CO's barrier to burning among O on Rh (with 0.44 of a layer, against the measured 0.5), and the mean absolute error was 0.18 eV (20% of the mean size) in rev-vdW-DF2, 0.33 (37%) in r²SCAN+rVV10, 0.18 (21%) in optB88-vdW and 0.27 (30%) in RPBE. These are too few for a pass.", "A lower arrangement may exist. A fragment that is no step's reactant has seldom had such a start.", "Of 161 random states and tops on covered faces, a search twice as long from another seed found one lower by over 0.1 eV for 29 (18%), by 1.12 eV at most, and only a higher one for 25. It found one for 1 of the 2 that had none.", "In 14 random cases with no spin in the narrower cells, VASP's r²SCAN+rVV10 gave the saddles' heights over their two ends within 0.008 eV of this program's on average (1.0% of their mean size), and 0.04 eV at worst."], "search": "The learned potential PET-MAD relaxed 56 starts, and then 48 changes to the lowest. The starts brought the free molecule down onto the layer or into a hole in it, or took its poses from the clean face, so a lower form may lie behind a barrier. Some were set aside, as two spectators came within bonding distance (1 start). Another learned potential relaxed the lowest again. DFT relaxed 6 of the proposed structures.", "reaction": "MoOF4(g) → MoOF4*", "its_energy_eV": {"covered": {"rev-vdW-DF2": -2.54, "r²SCAN+rVV10": -2.97, "optB88-vdW": -2.61, "RPBE": -0.71, "range": "2.26 eV, 102% of their mean size (0.43 eV without RPBE)", "signs": "agree"}, "clean": {"rev-vdW-DF2": -3.61, "r²SCAN+rVV10": -4.19, "optB88-vdW": -3.7, "RPBE": -2.01}}, "rise_from_the_clean_face_eV": {"rev-vdW-DF2": 1.07, "r²SCAN+rVV10": 1.22, "optB88-vdW": 1.09, "RPBE": 1.3, "range": "0.23 eV, 20% of their mean size (0.15 eV without RPBE)", "signs": "agree"}, "entrance": "PET-MAD pressed the molecule through the layer onto the slab and lifted it off in several ways, and DFT relaxed only the highest point of the lowest one or two, with the height of its centre held and springs that keep its bonds from stretching far, which can raise it. A point whose layer then moved by over 0.8 Å is passed over, so the easiest way in may be lower. It lay 4.4 Å from the slab, and at -0.51 eV against the free molecule in rev-vdW-DF2. So no clear barrier over the gas was seen, but the potential may hide one further in.", "in_rev-vdW-DF2": {"bonded": "Mo to 3 Mo; F to 1 Mo; O to 3 Mo", "bonded_on_the_clean_face": "Mo to 4 Mo; F to 1 Mo (×3); O to 3 Mo", "bonds_to_the_slab_Å": {"Mo1–Mo(s)": [2.81, 2.83, 2.98], "F4–Mo(s)": [2.15], "O6–Mo(s)": [2.07, 2.08, 2.14]}, "own_bonds_Å": {"Mo1–F2": 1.91, "Mo1–F3": 1.92, "Mo1–F4": 2.18, "Mo1–F5": 1.94, "Mo1–O6": 2.09}, "bader_charge_e": -1.82, "bader_charges_e": {"Mo1": 1.88, "F2": -0.64, "F3": -0.65, "F4": -0.71, "F5": -0.63, "O6": -1.07}, "work_function_eV": {"the_layer_alone": 2.9, "with_it": 4.46}, "wavenumbers_cm-1": "76 82 118 144 159 177 183 212 262 286 304 384 443 501 515 523 539 574", "to_the_nearest_spectators_Å": ["F5–H(l) 1.91", "F2–H(l) 2.01", "F4–N(l) 2.90"], "structure_Å": "Mo1 0.00 0.00 2.29; F2 -0.97 1.42 3.13; F3 1.49 0.73 3.26; F4 1.47 -1.59 2.04; F5 -0.59 -1.48 3.39; O6 -1.77 -0.45 1.27; Mo(s) -1.46 1.12 -0.06; Mo(s) -0.56 -1.43 -0.09; Mo(s) 1.31 0.91 -0.03; Mo(s) 2.26 -1.69 0.04; Mo(s) -3.35 -1.15 0.01; H(l) -0.93 -2.91 2.18; H(l) -2.66 2.02 2.23; N(l) 4.01 -2.56 1.01"}, "doubts": ["Some of these results are doubtful; see the notes after them."], "notes_on_the_results": {"doubts": ["On PET-MAD 55 of 112 starts of MoOF4* on the clean face broke up, so it may split as it lands. Its state is only the lowest that stayed whole."]}, "run_times": ["a search for a fragment's layers with the learned potential PET-MAD (100 atoms): 1,037 s on 16 vCPUs (AMD EPYC).", "anneals by molecular dynamics, and relaxations with a learned potential, and not DFT (88 atoms): 86 s on one shared H100.", "relaxations with a learned potential, and not DFT, 2 runs (88 to 94 atoms): 1 s each on one shared H100.", "rev-vdW-DF2 relaxation of a slab in our DFT code, 10 runs (88 to 94 atoms): 40 to 452 s each on 16 vCPUs (AMD EPYC, Intel Xeon).", "rev-vdW-DF2 single point on a slab in our DFT code, with a search for lower electronic states, 7 runs (88 to 94 atoms): 22 to 537 s each on 16 vCPUs (AMD EPYC).", "a search for a fragment's poses with the learned potential PET-MAD (70 atoms): 1,180 s on 16 vCPUs (AMD EPYC).", "a search for a fragment's poses among spectators with the learned potential PET-MAD (94 atoms): 957 s on 16 vCPUs (AMD EPYC).", "r²SCAN+rVV10 single point on a slab in our DFT code, with a search for lower electronic states, 4 runs (88 to 94 atoms): 134 to 1,005 s each on 16 vCPUs (AMD EPYC, Intel Xeon).", "optB88-vdW single point on a slab in our DFT code, with a search for lower electronic states, 4 runs (88 to 94 atoms): 40 to 1,777 s each on 16 vCPUs (AMD EPYC, Intel Xeon).", "RPBE single point on a slab in our DFT code, with a search for lower electronic states, 4 runs (88 to 94 atoms): 44 to 372 s each on 16 vCPUs (AMD EPYC, Intel Xeon).", "rev-vdW-DF2 force constants of an adsorbate by finite differences in our DFT code (94 atoms): 1,532 s on 16 vCPUs (Intel Xeon).", "rev-vdW-DF2 relaxation with a molecule's height held in our DFT code, with the learned potential PET-MAD choosing the steps, 2 runs (94 atoms): 380 to 622 s each on 16 vCPUs (AMD EPYC, Intel Xeon)."]}